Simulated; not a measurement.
{"formula": "CaCoN", "space_group": "P4_2/mmc", "property": "band gap", "method": {"name": "HSE06, without phonons or spin–orbit coupling", "program": "dft", "known_error": "In our tests on 44 magnetic insulators of 3d metals, HSE06 missed the measured gap, mostly an edge of absorption, by 0.7 eV on average, and was usually too wide."}, "notes": ["Whether the gap is direct is judged in the zone of the magnetic cell, which is twice as large as the crystal's primitive cell and folds its bands.", "HSE06 can open a false gap in a magnetic chalcogenide, pnictide or intermetallic compound of V, Cr, Fe, Co or Ni that is really a metal, or make a real gap far too wide: in one of our tests three times the measured one.", "The remaining notes are on the crystal's structure and ground state.", "r²SCAN can choose the wrong magnetic order, or give one to a crystal that really has none."], "caution": "The crystal's structure or ground state is in some doubt; see the notes after the results.", "structure": {"cell": {"a": 3.553, "c": 7.074}, "sites": [["Ca", "2e", 0, 0, 0.25], ["Co", "2b", 0.5, 0.5, 0], ["N", "2c", 0, 0.5, 0]], "relaxed_in": "r²SCAN", "starting_structure": "a calculated one, made by putting other elements into a structure from the Materials Project or the Crystallography Open Database and relaxing it with the learned potential PET-OMat"}, "values": {"band_gap_eV": 0.74, "gap_type": "direct", "least_direct_gap_eV": 0.74}, "ground_state": {"method": "r²SCAN", "program": "dft", "energy_above_hull_meV_per_atom": 0, "band_gap_eV": 0.19, "magnetic_order": "antiferromagnetic"}, "notes_on_the_results": {"notes": ["The remaining notes are on the crystal's structure and ground state.", "Calculated moments can open a gap as narrow as this crystal's in one that is really a metal, as r²SCAN's do in TaSe₂, though a real gap may also be wider."]}, "run_times": {"this_property": ["HSE06 single point with band energies, 2 runs (12 atoms, 32 k-points, bands at 3 k-points, spin-polarised): 23 to 24 s each on 16 vCPUs (AMD EPYC).", "PBEsol+U single point, 2 runs (12 atoms, 18 k-points, spin-polarised): 5 to 6 s each on 4 vCPUs (AMD EPYC).", "PBEsol+U search for the lowest filling of the orbitals (12 atoms, 18 k-points, spin-polarised, light settings): 12 s on 4 vCPUs (AMD EPYC).", "HSE06 single point with band energies (12 atoms, 32 k-points, bands at 3 k-points, spin-polarised): 74 s on 16 vCPUs (AMD EPYC).", "Together these used 34 vCPU-minutes."]}}